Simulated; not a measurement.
{"material": "amorphous Ge₀.₈Si₀.₂O₂ on Si", "family": "amorphous insulators on silicon, germanium and other cubic channels", "design": {"channel": "Si", "host": "Ge", "guest": "Si", "share": 0.2, "nitrogen": 0}, "what": "one periodic stack of amorphous Ge₀.₈Si₀.₂O₂ and Si(001), with two interfaces", "formula": "Ge32O96Si96", "method": "A stack is periodic, with two abrupt interfaces on Si(001), and has no native oxide, interlayer, hydrogen or fixed charge. The insulator has just enough extra anions to take the electrons of the faces' cut bonds. The insulator was melted and quenched between the faces by the learned potential PET-MAD, with every mass set to 25 u, under restraints that keep the channel whole, its back bonds free of anions, the anions apart and the film unpolarised. Then r²SCAN relaxed it for up to about eight steps at one k-point, with the channel's inner planes held, and lined up the two sides by the potentials at their atoms. The insulator's edges are medians over 6 cells of the glass alone, which PET-MAD quenched and r²SCAN relaxed. They are from PBE0 with 1/ε∞ of exact exchange, in one snapshot of PET-MAD's zero-point and 300 K vibrations. The channel's edges are HSE06's at r²SCAN's lattice, with the valence edge raised as spin–orbit coupling raises r²SCAN's. The code is our DFT code, but for the channel's lattice and spin–orbit shift and the glass's ε∞, which are VASP's.", "check_against_measurements": {"summary": "This method failed its check, against internal photoemission from one group on 12 channels and photoemission from seven groups on silicon. Between channels, a change in the insulator's conduction edge over the channel's valence edge was 0.68 eV off (root mean square), where 0.5 was allowed and predicting no change gives 0.70. A change of insulator was 0.69 eV off for electrons, against 0.64, and 0.87 for holes, against 0.92. Without silica, both were about twice as far off as predicting no change. Against internal photoemission, the conduction edges of insulators other than silica lay 0.5 eV too low on silicon, on average, and 0.5 eV too high on germanium. Barriers for holes were 0.7 eV too high on average, and Al₂O₃'s and HfO₂'s on silicon 0.9 to 2.3 eV too high. Nine of the alloy channels weren't compared, SiGe among them. The channel's gap, which the barrier for electrons subtracts, is unchecked, as are the density, the permittivity and the bonds.", "properties": {}}, "caveats": ["The potential feels no long-range field, and it sets where the ions near the interface end up, and so the interface's dipole. Melting eight pairs again in r²SCAN moved their mean barriers by up to 0.7 eV, and the standard errors leave that out.", "A stack has a gap if r²SCAN gives it over 0.3 eV at its one k-point. The others are averaged in, and the mean is unsound if they are the majority.", "By our own rule, a cell is partly crystallised if its cations' strongest Bragg peak is over half a perfect crystal's. Glassy ones have 0.15 to 0.4 of it, and some lie between.", "The hybrid's gaps of these glasses can miss those of real films by about 2 eV either way. Silica's is 9.9 eV against a measured 8.9 (Afanas'ev and Stesmans, 2000)."], "this_stack": {"electron_barrier_ev": 0.55, "hole_barrier_ev": 5.469, "r2scan_gap_at_one_k_point_ev": 0.323}, "mean_of_all_stacks": {"electron_barrier_ev": null, "hole_barrier_ev": null, "percent_with_a_gap": 40.0}, "partly_crystallised": false, "strongest_bragg_peak_of_the_cations": 0.323, "mean_atom_of_the_channel_faces": {"bonds_to_insulator_anions": 2.25, "bonds_to_insulator_cations": 0.0, "bonds_along_the_face": 0.0, "share_with_under_four_bonds": 0.0}, "largest_force_left_ev_angstrom": 0.176, "quench_ps": 14.4, "structure_from_learned_potential": {"lattice_angstrom": [[10.88, 0.0, 0.0], [0.0, 10.88, 0.0], [0.0, 0.0, 32.185]], "sites_fractional": [["Si", 0.0184, 0.0046, 0.4228], ["Si", 0.2223, 0.2112, 0.4268], ["Si", 0.9642, 0.4572, 0.4252], ["Si", 0.3011, 0.7956, 0.4287], ["Si", 0.5198, 0.0165, 0.4289], ["Si", 0.7362, 0.2466, 0.4267], ["Si", 0.5241, 0.5164, 0.4236], ["Si", 0.7196, 0.7303, 0.4241], ["Si", 0.122, 0.3657, 0.3834], ["Si", 0.3789, 0.1231, 0.3834], ["Si", 0.1382, 0.8724, 0.3817], ["Si", 0.3778, 0.63, 0.3837], ["Si", 0.6267, 0.3743, 0.3801], ["Si", 0.8715, 0.1209, 0.3835], ["Si", 0.622, 0.8777, 0.3808], ["Si", 0.8743, 0.6214, 0.3843], ["Si", 0.9974, 0.2451, 0.3393], ["Si", 0.2542, 0.0019, 0.3386], ["Si", 0.0022, 0.7479, 0.3411], ["Si", 0.2486, 0.4997, 0.3417], ["Si", 0.4971, 0.2512, 0.3394], ["Si", 0.7513, 0.9983, 0.339], ["Si", 0.4996, 0.7503, 0.3385], ["Si", 0.7514, 0.5019, 0.3387], ["Si", 0.125, 0.125, 0.2958], ["Si", 0.375, 0.375, 0.2958], ["Si", 0.125, 0.625, 0.2958], ["Si", 0.375, 0.875, 0.2958], ["Si", 0.625, 0.125, 0.2958], ["Si", 0.875, 0.375, 0.2958], ["Si", 0.625, 0.625, 0.2958], ["Si", 0.875, 0.875, 0.2958], ["Si", 0.0, 0.0, 0.2535], ["Si", 0.25, 0.25, 0.2535], ["Si", 0.0, 0.5, 0.2535], ["Si", 0.25, 0.75, 0.2535], ["Si", 0.5, 0.0, 0.2535], ["Si", 0.75, 0.25, 0.2535], ["Si", 0.5, 0.5, 0.2535], ["Si", 0.75, 0.75, 0.2535], ["Si", 0.125, 0.375, 0.2113], ["Si", 0.375, 0.125, 0.2113], ["Si", 0.125, 0.875, 0.2113], ["Si", 0.375, 0.625, 0.2113], ["Si", 0.625, 0.375, 0.2113], ["Si", 0.875, 0.125, 0.2113], ["Si", 0.625, 0.875, 0.2113], ["Si", 0.875, 0.625, 0.2113], ["Si", 0.0, 0.25, 0.169], ["Si", 0.25, 0.0, 0.169], ["Si", 0.0, 0.75, 0.169], ["Si", 0.25, 0.5, 0.169], ["Si", 0.5, 0.25, 0.169], ["Si", 0.75, 0.0, 0.169], ["Si", 0.5, 0.75, 0.169], ["Si", 0.75, 0.5, 0.169], ["Si", 0.125, 0.125, 0.1268], ["Si", 0.375, 0.375, 0.1268], ["Si", 0.125, 0.625, 0.1268], ["Si", 0.375, 0.875, 0.1268], ["Si", 0.625, 0.125, 0.1268], ["Si", 0.875, 0.375, 0.1268], ["Si", 0.625, 0.625, 0.1268], ["Si", 0.875, 0.875, 0.1268], ["Si", 0.0006, 0.9999, 0.0849], ["Si", 0.2479, 0.2564, 0.0826], ["Si", 0.001, 0.5001, 0.0821], ["Si", 0.2463, 0.7498, 0.0838], ["Si", 0.497, 0.0046, 0.0848], ["Si", 0.7485, 0.2506, 0.0852], ["Si", 0.4991, 0.5015, 0.0857], ["Si", 0.7457, 0.7551, 0.0851], ["Si", 0.1323, 0.386, 0.0351], ["Si", 0.3819, 0.1345, 0.0421], ["Si", 0.1138, 0.8673, 0.042], ["Si", 0.3755, 0.6263, 0.0431], ["Si", 0.6305, 0.383, 0.044], ["Si", 0.8675, 0.1204, 0.0435], ["Si", 0.6134, 0.8783, 0.0423], ["Si", 0.8838, 0.6416, 0.0453], ["Si", 0.0548, 0.2422, 0.9864], ["Si", 0.2336, 0.0153, 0.0085], ["Si", 0.9779, 0.8, 0.9838], ["Si", 0.2851, 0.492, 0.9955], ["Si", 0.4905, 0.2841, 0.0008], ["Si", 0.7625, 0.9766, 0.004], ["Si", 0.5157, 0.7287, 0.0016], ["Si", 0.7367, 0.5374, 0.0074], ["Ge", 0.8791, 0.6595, 0.5443], ["Si", 0.96, 0.5314, 0.7017], ["Ge", 0.1243, 0.5928, 0.8204], ["O", 0.1729, 0.9899, 0.8014], ["Ge", 0.4563, 0.6198, 0.7322], ["O", 0.8809, 0.7165, 0.5964], ["O", 0.8556, 0.5202, 0.7387], ["O", 0.5539, 0.001, 0.8208], ["O", 0.549, 0.2348, 0.6824], ["O", 0.569, 0.2423, 0.958], ["O", 0.3763, 0.624, 0.8698], ["O", 0.9005, 0.975, 0.6284], ["O", 0.9902, 0.5129, 0.8107], ["Ge", 0.5572, 0.0898, 0.7072], ["Ge", 0.0268, 0.0103, 0.8238], ["Ge", 0.1093, 0.1941, 0.8905], ["Ge", 0.471, 0.869, 0.8351], ["O", 0.0293, 0.5035, 0.4678], ["O", 0.0997, 0.1495, 0.6267], ["O", 0.4574, 0.757, 0.9551], ["Si", 0.6761, 0.0499, 0.8441], ["O", 0.7515, 0.7237, 0.9123], ["Ge", 0.8128, 0.1147, 0.7671], ["O", 0.1693, 0.5787, 0.5315], ["Ge", 0.2489, 0.6324, 0.9036], ["O", 0.7442, 0.1484, 0.8149], ["O", 0.6571, 0.3306, 0.7507], ["O", 0.4722, 0.4483, 0.4651], ["Ge", 0.1937, 0.7122, 0.6973], ["O", 0.897, 0.2648, 0.7608], ["O", 0.4004, 0.1909, 0.8924], ["O", 0.2575, 0.7441, 0.4737], ["O", 0.1192, 0.7385, 0.7991], ["O", 0.6303, 0.1263, 0.4165], ["Ge", 0.0359, 0.256, 0.7232], ["Ge", 0.3167, 0.8157, 0.6121], ["Si", 0.6797, 0.4946, 0.566], ["O", 0.1162, 0.1102, 0.4379], ["O", 0.916, 0.137, 0.5629], ["O", 0.5165, 0.7641, 0.7207], ["O", 0.3679, 0.8163, 0.798], ["O", 0.3121, 0.7729, 0.5605], ["Ge", 0.7314, 0.7754, 0.8611], ["O", 0.2468, 0.5045, 0.8035], ["O", 0.421, 0.0843, 0.7386], ["O", 0.7064, 0.2493, 0.4773], ["O", 0.8257, 0.6842, 0.8301], ["O", 0.7628, 0.3716, 0.5663], ["Ge", 0.2193, 0.8502, 0.7795], ["O", 0.2073, 0.8517, 0.7257], ["O", 0.2095, 0.3048, 0.8709], ["O", 0.9531, 0.516, 0.5473], ["O", 0.8411, 0.8518, 0.994], ["Ge", 0.3289, 0.2045, 0.7583], ["Si", 0.2361, 0.2734, 0.521], ["O", 0.543, 0.4621, 0.5528], ["O", 0.4028, 0.901, 0.435], ["O", 0.763, 0.9331, 0.8567], ["O", 0.0526, 0.6446, 0.7104], ["O", 0.9828, 0.9172, 0.4612], ["O", 0.248, 0.5537, 0.9505], ["O", 0.024, 0.9073, 0.9507], ["O", 0.9635, 0.1369, 0.6973], ["O", 0.9456, 0.749, 0.507], ["Si", 0.0642, 0.484, 0.5166], ["O", 0.6237, 0.6283, 0.9937], ["O", 0.2383, 0.1517, 0.5499], ["O", 0.9265, 0.0074, 0.7807], ["O", 0.0417, 0.2594, 0.9355], ["O", 0.6742, 0.5503, 0.6134], ["Si", 0.3474, 0.2694, 0.8538], ["Si", 0.862, 0.879, 0.4908], ["O", 0.1034, 0.3414, 0.5235], ["O", 0.6621, 0.133, 0.5533], ["O", 0.6501, 0.1288, 0.8869], ["Ge", 0.5342, 0.3595, 0.7161], ["O", 0.7937, 0.4939, 0.9622], ["O", 0.5557, 0.974, 0.6711], ["O", 0.0194, 0.8931, 0.8623], ["O", 0.5377, 0.5122, 0.7011], ["O", 0.8157, 0.2189, 0.6318], ["O", 0.385, 0.3819, 0.9854], ["Ge", 0.8522, 0.6049, 0.9279], ["O", 0.7027, 0.0674, 0.7322], ["O", 0.857, 0.358, 0.4324], ["O", 0.7136, 0.758, 0.6648], ["O", 0.5017, 0.0045, 0.9497], ["O", 0.4033, 0.9215, 0.8807], ["O", 0.1188, 0.5974, 0.8752], ["O", 0.8841, 0.5483, 0.6601], ["Ge", 0.5642, 0.8131, 0.6704], ["O", 0.4606, 0.7691, 0.632], ["O", 0.3391, 0.1878, 0.8122], ["Ge", 0.4292, 0.4853, 0.5165], ["O", 0.1392, 0.1233, 0.9932], ["O", 0.3397, 0.3668, 0.5371], ["Ge", 0.783, 0.2055, 0.9417], ["O", 0.6219, 0.6228, 0.438], ["Ge", 0.9448, 0.1252, 0.6419], ["O", 0.0798, 0.9469, 0.5665], ["Ge", 0.6732, 0.1032, 0.4985], ["O", 0.0399, 0.4021, 0.7027], ["Ge", 0.7804, 0.2183, 0.5768], ["Ge", 0.7857, 0.6481, 0.633], ["O", 0.4899, 0.5778, 0.7847], ["Ge", 0.5215, 0.1338, 0.9199], ["O", 0.5793, 0.754, 0.8455], ["Ge", 0.7916, 0.4003, 0.7656], ["O", 0.2997, 0.612, 0.7212], ["O", 0.9767, 0.6755, 0.9537], ["O", 0.7678, 0.4435, 0.8169], ["O", 0.2794, 0.9376, 0.9687], ["O", 0.7468, 0.057, 0.9613], ["Ge", 0.113, 0.9087, 0.9065], ["O", 0.9142, 0.2093, 0.0023], ["O", 0.2712, 0.2479, 0.4726], ["O", 0.1825, 0.0541, 0.9022], ["O", 0.5379, 0.0309, 0.4805], ["O", 0.7293, 0.6033, 0.5359], ["O", 0.2312, 0.7935, 0.9126], ["Si", 0.8651, 0.5411, 0.8364], ["Ge", 0.3934, 0.8902, 0.9341], ["Ge", 0.9221, 0.9743, 0.5734], ["O", 0.7569, 0.7975, 0.4663], ["O", 0.4346, 0.3887, 0.8469], ["O", 0.0056, 0.1519, 0.8507], ["Ge", 0.2967, 0.6672, 0.5197], ["O", 0.2084, 0.7379, 0.6445], ["O", 0.1686, 0.21, 0.7483], ["O", 0.8811, 0.5111, 0.8854], ["O", 0.8208, 0.8956, 0.543], ["O", 0.292, 0.975, 0.6147], ["Ge", 0.1767, 0.059, 0.5883], ["O", 0.8014, 0.022, 0.4819], ["O", 0.3946, 0.3449, 0.7437], ["Ge", 0.3934, 0.5292, 0.8246]]}, "structure_after_r2scan": {"lattice_angstrom": [[10.88, 0.0, 0.0], [0.0, 10.88, 0.0], [0.0, 0.0, 32.185]], "sites_fractional": [["Si", 0.0203, 0.0062, 0.4212], ["Si", 0.2221, 0.2149, 0.4238], ["Si", 0.9623, 0.454, 0.4232], ["Si", 0.2994, 0.7939, 0.4259], ["Si", 0.5169, 0.0154, 0.4255], ["Si", 0.7355, 0.2423, 0.4237], ["Si", 0.5229, 0.5154, 0.4213], ["Si", 0.7217, 0.7264, 0.421], ["Si", 0.1219, 0.3672, 0.3817], ["Si", 0.3754, 0.1258, 0.3809], ["Si", 0.1365, 0.8705, 0.3809], ["Si", 0.3754, 0.6281, 0.3827], ["Si", 0.6238, 0.3741, 0.3783], ["Si", 0.8731, 0.1179, 0.3816], ["Si", 0.6247, 0.8753, 0.3791], ["Si", 0.8757, 0.6194, 0.3828], ["Si", 0.9971, 0.2447, 0.3387], ["Si", 0.2523, 0.0004, 0.3382], ["Si", 0.0019, 0.7473, 0.3402], ["Si", 0.2481, 0.4996, 0.3406], ["Si", 0.4967, 0.2505, 0.3381], ["Si", 0.751, 0.998, 0.3381], ["Si", 0.4989, 0.7494, 0.3383], ["Si", 0.751, 0.5009, 0.3381], ["Si", 0.125, 0.125, 0.2958], ["Si", 0.375, 0.375, 0.2958], ["Si", 0.125, 0.625, 0.2958], ["Si", 0.375, 0.875, 0.2958], ["Si", 0.625, 0.125, 0.2958], ["Si", 0.875, 0.375, 0.2958], ["Si", 0.625, 0.625, 0.2958], ["Si", 0.875, 0.875, 0.2958], ["Si", 0.0, 0.0, 0.2535], ["Si", 0.25, 0.25, 0.2535], ["Si", 0.0, 0.5, 0.2535], ["Si", 0.25, 0.75, 0.2535], ["Si", 0.5, 0.0, 0.2535], ["Si", 0.75, 0.25, 0.2535], ["Si", 0.5, 0.5, 0.2535], ["Si", 0.75, 0.75, 0.2535], ["Si", 0.125, 0.375, 0.2113], ["Si", 0.375, 0.125, 0.2113], ["Si", 0.125, 0.875, 0.2113], ["Si", 0.375, 0.625, 0.2113], ["Si", 0.625, 0.375, 0.2113], ["Si", 0.875, 0.125, 0.2113], ["Si", 0.625, 0.875, 0.2113], ["Si", 0.875, 0.625, 0.2113], ["Si", 0.0, 0.25, 0.169], ["Si", 0.25, 0.0, 0.169], ["Si", 0.0, 0.75, 0.169], ["Si", 0.25, 0.5, 0.169], ["Si", 0.5, 0.25, 0.169], ["Si", 0.75, 0.0, 0.169], ["Si", 0.5, 0.75, 0.169], ["Si", 0.75, 0.5, 0.169], ["Si", 0.125, 0.125, 0.1268], ["Si", 0.375, 0.375, 0.1268], ["Si", 0.125, 0.625, 0.1268], ["Si", 0.375, 0.875, 0.1268], ["Si", 0.625, 0.125, 0.1268], ["Si", 0.875, 0.375, 0.1268], ["Si", 0.625, 0.625, 0.1268], ["Si", 0.875, 0.875, 0.1268], ["Si", 0.0074, 0.9961, 0.0838], ["Si", 0.2464, 0.2565, 0.0838], ["Si", 0.9983, 0.5018, 0.0821], ["Si", 0.248, 0.7484, 0.0835], ["Si", 0.4985, 0.002, 0.0853], ["Si", 0.7506, 0.2485, 0.0849], ["Si", 0.5016, 0.4988, 0.0854], ["Si", 0.747, 0.7539, 0.0843], ["Si", 0.1304, 0.3844, 0.0364], ["Si", 0.3805, 0.1338, 0.0451], ["Si", 0.1243, 0.8678, 0.0389], ["Si", 0.3764, 0.6224, 0.0428], ["Si", 0.6312, 0.3781, 0.0425], ["Si", 0.8692, 0.1137, 0.0445], ["Si", 0.6118, 0.8763, 0.0411], ["Si", 0.8843, 0.6422, 0.0424], ["Si", 0.0607, 0.2394, 0.987], ["Si", 0.2451, 0.0177, 0.0065], ["Si", 0.976, 0.7905, 0.9875], ["Si", 0.2849, 0.4843, 0.9968], ["Si", 0.4843, 0.2764, 0.0028], ["Si", 0.763, 0.9732, 0.0033], ["Si", 0.5156, 0.7233, 0.0007], ["Si", 0.7351, 0.5346, 0.0064], ["Ge", 0.8874, 0.6586, 0.5421], ["Si", 0.9739, 0.5268, 0.7005], ["Ge", 0.1323, 0.5947, 0.8214], ["O", 0.179, 0.9886, 0.8], ["Ge", 0.4671, 0.6126, 0.7339], ["O", 0.8892, 0.7174, 0.5939], ["O", 0.865, 0.5094, 0.7354], ["O", 0.5556, 0.0105, 0.8272], ["O", 0.5625, 0.2265, 0.6841], ["O", 0.5562, 0.2219, 0.9611], ["O", 0.3757, 0.6184, 0.8714], ["O", 0.9028, 0.9845, 0.6226], ["O", 0.9948, 0.5243, 0.8094], ["Ge", 0.5691, 0.0818, 0.709], ["Ge", 0.0363, 0.0037, 0.8254], ["Ge", 0.1112, 0.1882, 0.8923], ["Ge", 0.4744, 0.8735, 0.8361], ["O", 0.0259, 0.4958, 0.4667], ["O", 0.1069, 0.1524, 0.6206], ["O", 0.4507, 0.7477, 0.9546], ["Si", 0.6847, 0.0573, 0.8471], ["O", 0.7555, 0.7236, 0.9125], ["Ge", 0.8227, 0.1081, 0.7688], ["O", 0.1711, 0.5757, 0.5275], ["Ge", 0.2503, 0.6304, 0.907], ["O", 0.7514, 0.1493, 0.8147], ["O", 0.6728, 0.3208, 0.7512], ["O", 0.4772, 0.4486, 0.4641], ["Ge", 0.2066, 0.7078, 0.6976], ["O", 0.91, 0.2565, 0.7596], ["O", 0.4105, 0.1729, 0.8899], ["O", 0.2615, 0.7481, 0.4725], ["O", 0.1379, 0.7366, 0.7977], ["O", 0.6255, 0.1262, 0.4124], ["Ge", 0.0451, 0.2505, 0.7207], ["Ge", 0.3226, 0.8125, 0.6111], ["Si", 0.6843, 0.4965, 0.5627], ["O", 0.1172, 0.1134, 0.435], ["O", 0.9198, 0.1391, 0.5536], ["O", 0.5298, 0.7536, 0.7198], ["O", 0.3885, 0.8291, 0.7927], ["O", 0.3156, 0.7654, 0.56], ["Ge", 0.7361, 0.7806, 0.8626], ["O", 0.2498, 0.4993, 0.8045], ["O", 0.4325, 0.079, 0.74], ["O", 0.7068, 0.2424, 0.4743], ["O", 0.8245, 0.6888, 0.8292], ["O", 0.7549, 0.3679, 0.5553], ["Ge", 0.2344, 0.8516, 0.779], ["O", 0.2218, 0.8475, 0.725], ["O", 0.2164, 0.296, 0.8734], ["O", 0.9573, 0.5132, 0.5466], ["O", 0.8364, 0.8492, 0.9901], ["Ge", 0.3367, 0.1984, 0.7585], ["Si", 0.2426, 0.2722, 0.5181], ["O", 0.5409, 0.4846, 0.5536], ["O", 0.4023, 0.8997, 0.4298], ["O", 0.7705, 0.938, 0.8575], ["O", 0.0678, 0.6372, 0.7113], ["O", 0.9839, 0.9235, 0.4607], ["O", 0.2443, 0.5398, 0.9508], ["O", 0.0236, 0.9062, 0.9537], ["O", 0.9693, 0.1407, 0.6918], ["O", 0.9524, 0.7476, 0.5044], ["Si", 0.066, 0.4789, 0.5149], ["O", 0.6245, 0.6255, 0.9902], ["O", 0.2488, 0.1463, 0.545], ["O", 0.9359, 0.0015, 0.7817], ["O", 0.0405, 0.2582, 0.9357], ["O", 0.6958, 0.5369, 0.6117], ["Si", 0.352, 0.2601, 0.855], ["Si", 0.8627, 0.8753, 0.4877], ["O", 0.1095, 0.3382, 0.5225], ["O", 0.6656, 0.1268, 0.5502], ["O", 0.6638, 0.147, 0.8869], ["Ge", 0.547, 0.3508, 0.7182], ["O", 0.7965, 0.4925, 0.9611], ["O", 0.5668, 0.9668, 0.6726], ["O", 0.028, 0.8827, 0.8623], ["O", 0.5515, 0.504, 0.704], ["O", 0.8293, 0.2304, 0.6237], ["O", 0.3826, 0.3742, 0.9846], ["Ge", 0.8574, 0.6054, 0.9284], ["O", 0.7153, 0.0571, 0.7332], ["O", 0.8548, 0.3541, 0.4289], ["O", 0.7212, 0.7515, 0.6616], ["O", 0.5367, 0.968, 0.9285], ["O", 0.3694, 0.89, 0.876], ["O", 0.123, 0.6042, 0.8755], ["O", 0.9049, 0.5531, 0.6582], ["Ge", 0.5729, 0.8058, 0.6697], ["O", 0.4678, 0.7689, 0.6309], ["O", 0.3341, 0.1854, 0.812], ["Ge", 0.4311, 0.486, 0.515], ["O", 0.1472, 0.1213, 0.9896], ["O", 0.3476, 0.363, 0.5352], ["Ge", 0.7952, 0.2145, 0.9496], ["O", 0.6217, 0.6213, 0.4342], ["Ge", 0.9525, 0.1322, 0.6366], ["O", 0.0846, 0.948, 0.5621], ["Ge", 0.6687, 0.0977, 0.4953], ["O", 0.052, 0.3968, 0.7005], ["Ge", 0.7858, 0.2193, 0.5696], ["Ge", 0.7996, 0.6437, 0.6308], ["O", 0.4914, 0.5748, 0.787], ["Ge", 0.5345, 0.124, 0.919], ["O", 0.5843, 0.7606, 0.8463], ["Ge", 0.8059, 0.3944, 0.7658], ["O", 0.3139, 0.6041, 0.7186], ["O", 0.9841, 0.6773, 0.9512], ["O", 0.7783, 0.4456, 0.8155], ["O", 0.3172, 0.9737, 0.9646], ["O", 0.7486, 0.0614, 0.9619], ["Ge", 0.1098, 0.9013, 0.9097], ["O", 0.9187, 0.2009, 0.0016], ["O", 0.274, 0.2535, 0.4692], ["O", 0.1797, 0.0456, 0.9016], ["O", 0.5308, 0.0316, 0.4771], ["O", 0.7358, 0.6073, 0.534], ["O", 0.2274, 0.7873, 0.9223], ["Si", 0.8699, 0.548, 0.836], ["Ge", 0.3975, 0.881, 0.9305], ["Ge", 0.9273, 0.9794, 0.5679], ["O", 0.7637, 0.7861, 0.4638], ["O", 0.4383, 0.3801, 0.8471], ["O", 0.0127, 0.1474, 0.8502], ["Ge", 0.2987, 0.6654, 0.5174], ["O", 0.2166, 0.7365, 0.6447], ["O", 0.1815, 0.1992, 0.7417], ["O", 0.8855, 0.5158, 0.8844], ["O", 0.8257, 0.8952, 0.5395], ["O", 0.2964, 0.9719, 0.6115], ["Ge", 0.1846, 0.0569, 0.5839], ["O", 0.7887, 0.0104, 0.4764], ["O", 0.4064, 0.3376, 0.7448], ["Ge", 0.3951, 0.5225, 0.8271]]}, "definitions": "The barrier for holes is the channel's valence edge less the insulator's, and that for electrons is the insulator's conduction edge less the channel's. By our own rule, the glass's valence edge passes over one filled level for every 20 anions, which in oxides usually puts it 0.2 to 0.7 eV under the highest, and with nitrogen can put it further. Its conduction edge passes over up to as many empty levels that are spread over fewer than ten atoms.", "notes_on_the_results": {"why_null": "Most of this design's stacks have no gap, so charge can cross their interfaces and pin the line-up. The mean barriers are left null, as are those of each stack with no gap."}, "run_times": ["r²SCAN and HSE06 on the channel's crystal in our DFT code (8 atoms): 26 s on 16 vCPUs (Intel Xeon).", "melt, quench and vibrations of the glass with PET-MAD, 6 runs (120 atoms): 2,340 to 3,196 s each on 4 vCPUs (AMD EPYC).", "r²SCAN relaxation of the glass in our DFT code, 6 runs (120 atoms): 107 to 389 s each on 16 vCPUs (AMD EPYC, Intel Xeon).", "levels of the glass in our DFT code, once with HSE06 and twice with dielectric-dependent PBE0, 6 runs (120 atoms): 426 to 855 s each on 16 vCPUs (AMD EPYC, Intel Xeon).", "melt and quench of the insulator on the channel with PET-MAD, 10 runs (224 atoms): 963 to 1,662 s each on 16 vCPUs (AMD EPYC, Intel Xeon).", "r²SCAN relaxation of the stack in our DFT code, 10 runs (224 atoms): 125 to 294 s each on 16 vCPUs (AMD EPYC, Intel Xeon)."]}